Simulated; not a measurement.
{"formula": "Sc3NbCo8", "space_group": "R3m", "property": "relaxed structure and formation energy", "method": {"name": "r²SCAN", "program": "dft", "known_error": "On magnetic metals in our tests, it missed measured formation enthalpies by 0.08 eV per atom and volumes by 2% on average. Its competing phases and elements may have used any of our builds. Put on one zero, their energies agreed within 0.13 meV per atom in nine of ten, but about one magnetic run in fifty ended in another state."}, "notes": ["A learned potential took the relaxation's first steps, and DFT finished it. No distortion of lower symmetry was looked for, except any that an order of spins or orbitals brings, so the crystal may be unstable against one.", "The hull is built from a list of measured and predicted phases of these elements, in the same method. Most of those were relaxed by a learned potential and then loosely by DFT, which in a few left the potential's cell as it was.", "In our tests the cohesive energies of 22 transition metals missed by 0.4 eV per atom on average, and a compound carries its elements' errors in proportion.", "The states at the Fermi level are averaged over about 0.1 eV.", "A label such as Sc1 counts that element's sites, in the structure's order.", "The formation energy is relative to hcp Sc (ferromagnetic in r²SCAN, unlike the real metal; the moments lower that metal by about 40 meV per Sc atom), bcc Nb and ferromagnetic fcc Co (lower in r²SCAN than its usual form).", "Our list of phases has no other structure of this formula, so none was compared.", "r²SCAN puts the magnetic metals Cr, Fe and Co too low in energy beside many of their compounds, so one that has been made can seem unstable, most of all where that element is among its competing phases. In our tests, the formation energies of CoSb, Co₂P, Zr₂Co, HfCo₂, FeGe, FeSi and Cr₃Si lay about 0.1 to 0.2 eV per atom above measured ones, but those of Pt's alloys with Cr or Fe (CrPt₃, FePt, FePt₃ and Fe₃Pt) lay about as far below.", "r²SCAN can give a metal moments that are too large, or that the real one lacks, and can choose the wrong order."], "structure": {"cell": {"a": 4.844, "c": 23.751}, "sites": [["Sc", "3a", 0, 0, 0], ["Sc", "3a", 0, 0, 0.1253], ["Sc", "3a", 0, 0, 0.4995], ["Nb", "3a", 0, 0, 0.6236], ["Co", "3a", 0, 0, 0.3126], ["Co", "3a", 0, 0, 0.812], ["Co", "9b", 0.1655, 0.8345, 0.8969], ["Co", "9b", 0.1675, 0.8325, 0.3943]], "relaxed_in": "r²SCAN", "before_relaxation": {"source": "a calculated one from the Alexandria database", "space_group": "R3m", "cell": {"a": 4.838, "c": 23.673}, "sites": [["Sc", "3a", 0, 0, 0], ["Sc", "3a", 0, 0, 0.1256], ["Sc", "3a", 0, 0, 0.4995], ["Nb", "3a", 0, 0, 0.6234], ["Co", "3a", 0, 0, 0.3124], ["Co", "3a", 0, 0, 0.8124], ["Co", "9b", 0.1647, 0.8353, 0.8972], ["Co", "9b", 0.1676, 0.8324, 0.3942]]}}, "values": {"formation_energy_eV_per_atom": -0.198, "energy_above_hull_meV_per_atom": 30, "cohesive_energy_eV_per_atom": 4.89, "band_gap_eV": 0.0, "states_at_fermi_level_per_eV_per_atom": 0.93, "unenhanced_sommerfeld_coefficient_mJ_per_K2_per_mol_of_atoms": 2.2, "density_g_per_cm3": 7.22, "volume_Å3_per_atom": 13.41, "magnetic_order": "ferrimagnetic", "kind_of_order_is_decided_in_this_method": true, "net_moment_μB_per_formula_unit": 8.34, "dimensions_of_bonding": 3, "is_polar": true, "nearest_neighbours_Å": {"Co–Co": 2.4, "Nb–Co": 2.81, "Sc–Co": 2.81}, "neighbours": {"Sc1": "12 Co (3 at 2.81, 6 at 2.82 and 3 at 2.84 Å), 1 Sc at 2.98 Å and 3 Nb at 2.98 Å", "Sc2": "12 Co (3 at 2.84 and 9 at 2.86 Å) and 4 Sc (3 at 2.96 and 1 at 2.98 Å)", "Sc3": "12 Co (3 at 2.84, 6 at 2.86 and 3 at 2.87 Å), 1 Nb at 2.95 Å and 3 Sc at 2.96 Å", "Nb": "12 Co (6 at 2.81, 3 at 2.84 and 3 at 2.85 Å) and 4 Sc (1 at 2.95 and 3 at 2.98 Å)", "Co1": "6 Co (3 at 2.40 and 3 at 2.41 Å), 3 Sc at 2.84 Å and 3 Nb at 2.85 Å [icosahedron]", "Co2": "6 Co (3 at 2.44 and 3 at 2.45 Å) and 6 Sc at 2.84 Å [icosahedron]", "Co3": "6 Co at 2.40 to 2.45 Å, 2 Nb at 2.81 Å and 4 Sc (1 at 2.81 and 3 at 2.86 Å) [icosahedron]", "Co4": "6 Co at 2.40 to 2.44 Å, 5 Sc (2 at 2.82, 2 at 2.86 and 1 at 2.87 Å) and 1 Nb at 2.84 Å [icosahedron]"}, "lowest_mixture_of_other_formulas": [{"formula": "ScCo2", "space_group": "Fd-3m", "share_of_atoms": 0.75, "formation_energy_eV_per_atom": -0.275, "structure_is_from": "the Materials Project"}, {"formula": "NbCo", "space_group": "Pm-3m", "share_of_atoms": 0.167, "formation_energy_eV_per_atom": -0.127, "structure_is_from": "the Materials Project"}, {"formula": "Co", "share_of_atoms": 0.083}], "energy_above_that_mixture_meV_per_atom": 30}, "run_times": {"relaxation_and_ground_state": ["The learned potential PET-OMat, first guess at the structure, which DFT may not use (12 atoms): 7 s on 4 vCPUs (AMD EPYC).", "r²SCAN single point, 2 runs (12 atoms, spin-polarised): 43 s (64 k-points) and 59 s (256 k-points, light settings) on 4 vCPUs (AMD EPYC).", "r²SCAN single point, 2 runs (12 atoms, 256 k-points, spin-polarised, light settings): 2.0 to 4.7 min each on 16 vCPUs (AMD EPYC).", "r²SCAN relaxation, 4 runs (spin-polarised): from 21 s (12 atoms, 256 k-points, 5 steps) to 50 s (24 atoms, 128 k-points, 7 steps) on 16 vCPUs (AMD EPYC), summing to 2.3 min.", "r²SCAN single point, 8 runs (12 atoms, 256 k-points, light settings): from 13 s to 48 s (spin-polarised) on 4 vCPUs (AMD EPYC), summing to 4.7 min.", "r²SCAN single point, 14 runs (spin-polarised): from 13 s (12 atoms, 500 k-points) to 31 s (24 atoms, 392 k-points) on 16 vCPUs (AMD EPYC), summing to 6.2 min.", "r²SCAN single point with band energies (12 atoms, 784 k-points, bands at 154 k-points, spin-polarised): 45 s on 16 vCPUs (AMD EPYC).", "Together these used 4.7 vCPU-hours."]}}